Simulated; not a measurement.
{"material": "amorphous Ta₅₂Ba₁₉Ti₁₇Ge₁₂ oxide", "nominal_atomic_percent": {"Ba": 6.19, "Ge": 3.91, "O": 67.43, "Ta": 16.94, "Ti": 5.54}, "how_its_cells_were_made": "The learned potential PET-MAD-S 1.6 cooled 6 melts of about 100 atoms (starting temperature 4000 to 4400 K) at 87 to 97 K/ps, with its pressure corrected to DFT's, to 45% of their starting temperature, and then to 300 K in a few ps. VASP, in r²SCAN+rVV10 without spin, then relaxed each glass's atoms and volume at 0 K. Springs kept the hot anions from pairing. So fast a quench leaves more disorder than a real glass has, and the composition may really crystallise or unmix.", "cell": "Number 1 of 6. One cell's values scatter about the glass's.", "atoms_in_the_cell": {"Ba": 6, "Ge": 4, "O": 66, "Ta": 16, "Ti": 6}, "structure": {"method": "A learned potential's quench, last relaxed in r²SCAN+rVV10 by our DFT code.", "cubic_cell_side_angstrom": 11.097, "positions_angstrom": {"Ba": [[2.29, 2.85, 10.04], [2.63, 0.75, 3.26], [2.64, 7.8, 2.9], [9.6, 9.96, 8.8], [6.34, 9.35, 0.22], [3.22, 7.24, 6.84]], "Ge": [[9.23, 0.6, 5.71], [10.82, 10.13, 2.14], [1.06, 2.35, 6.18], [9.53, 3.0, 3.93]], "O": [[8.04, 6.59, 9.34], [6.21, 2.72, 6.42], [0.02, 10.72, 3.76], [9.09, 6.76, 3.92], [5.37, 2.43, 0.32], [1.74, 2.99, 4.65], [7.48, 2.64, 8.91], [7.61, 6.76, 1.22], [6.52, 4.6, 2.24], [9.59, 8.91, 2.07], [3.96, 3.12, 2.87], [1.79, 5.84, 4.67], [10.51, 5.75, 6.3], [6.17, 10.75, 6.35], [2.64, 0.77, 0.62], [7.98, 0.38, 4.58], [10.02, 10.22, 6.19], [10.48, 0.16, 0.86], [6.57, 7.92, 3.39], [2.04, 4.63, 2.29], [0.71, 5.21, 10.88], [8.58, 4.36, 7.17], [10.95, 2.97, 7.31], [10.37, 1.86, 5.05], [2.01, 7.28, 0.52], [5.71, 0.45, 9.55], [0.54, 9.1, 10.34], [2.38, 2.91, 7.24], [4.86, 7.16, 1.1], [8.31, 3.32, 0.21], [9.88, 7.0, 0.04], [0.09, 2.89, 1.03], [4.86, 6.99, 9.16], [5.56, 7.98, 6.03], [9.58, 4.63, 9.39], [10.67, 4.31, 3.67], [3.99, 0.88, 7.6], [3.91, 9.51, 7.96], [7.94, 0.7, 0.06], [6.2, 5.3, 7.45], [4.01, 4.22, 5.64], [9.44, 5.09, 1.49], [10.61, 7.19, 8.57], [6.91, 9.43, 8.77], [4.6, 3.49, 8.55], [3.66, 9.25, 10.88], [6.59, 4.92, 10.56], [8.11, 3.54, 4.68], [10.13, 1.91, 9.81], [1.35, 9.31, 7.18], [1.84, 0.07, 9.27], [1.4, 0.59, 6.22], [4.33, 5.83, 3.41], [2.16, 6.9, 9.16], [4.41, 1.5, 5.12], [9.19, 2.06, 2.51], [8.35, 7.38, 6.66], [6.6, 5.68, 4.85], [5.18, 10.42, 3.52], [0.29, 8.01, 4.82], [1.4, 9.73, 1.7], [2.46, 9.65, 4.71], [3.82, 5.12, 10.48], [8.87, 1.23, 7.31], [0.12, 6.56, 2.47], [6.4, 1.73, 3.07]], "Ta": [[9.34, 2.82, 8.34], [0.75, 9.73, 5.41], [9.17, 6.18, 7.89], [7.03, 7.42, 5.24], [0.56, 7.19, 10.27], [5.61, 2.99, 2.07], [5.97, 0.48, 4.63], [5.91, 6.42, 2.43], [4.27, 2.6, 6.82], [10.84, 6.17, 4.56], [8.46, 5.3, 10.89], [9.51, 1.85, 0.65], [5.42, 5.17, 9.15], [2.97, 4.45, 4.07], [2.14, 10.25, 11.0], [0.34, 4.71, 1.53]], "Ti": [[9.37, 7.08, 2.02], [5.61, 10.36, 8.04], [3.49, 6.9, 10.52], [6.7, 1.74, 10.25], [2.56, 10.71, 7.68], [7.06, 4.23, 6.07]]}}, "density": {"method": "The volume that VASP's r²SCAN+rVV10 gave after the learned potential's quench.", "known_error": "It was 4% from the measured density (root mean square) in 45 oxide glasses and dense films.", "g_per_cm3": 6.5}, "thermal_conductivity": {"method": "Calculated by the harmonic theory of Allen and Feldman, in r²SCAN+rVV10 without spin, by our plane-wave PAW DFT code. That relaxed the cell's atoms again at its volume, to 0.003 eV/Å, and found its force constants by perturbation theory, at 500 eV and Γ. They were interpolated to 4×4×4 wavevectors, with the long-ranged forces of the Born charges. A mode's diffusivity sums its couplings to the others by the heat flux, and we gave that sum's delta function a Gaussian's standard deviation of 1.1 meV, which is four spacings of the lower half of the modes. The modes have Bose–Einstein statistics, and the structure is frozen at every temperature. Anharmonicity, the long free paths of sound waves, any electrons' heat and a film's interfaces are left out.", "known_error": "It usually reads low, and it failed its check on films. For about 55 bulk oxide glasses at room temperature, it gave a median 0.8 of the measured value, and 0.65 to 1.1 for eight in ten. About a quarter of those were measured as diffusivities, which we multiplied by our own heat capacities. For 19 oxide and nitride films the median was 0.8 too, but that range was 0.5 to 1.6, and it predicted the changes between one laboratory's films no better than assuming none. In–Zn and In–Ga–Zn oxides read 0.45 to 0.75, and no oxide of Hf or Zr could be checked. Other temperatures are nearly unchecked, and the cold values can be much lower still, as Si₃N₄'s was at 100 K.", "cautions": ["Some of these results are doubtful; see the notes after them."], "at_300_k_w_per_m_k": 0.644, "along_x_y_and_z_at_300_k_w_per_m_k": [0.615, 0.588, 0.73], "by_temperature_w_per_m_k": {"100 K": 0.337, "150 K": 0.452, "200 K": 0.536, "250 K": 0.598, "300 K": 0.644, "400 K": 0.705, "500 K": 0.74, "600 K": 0.762}, "notes_on_the_results": {"cautions": ["In this cell, some interpolated modes away from Γ are imaginary, and are left out."]}}, "dielectric_response": {"method": "Perturbation theory in r²SCAN+rVV10 by our DFT code, on a shifted 2×2×2 mesh, with the ions' part from the harmonic modes at Γ. One soft mode can dominate that part in a cell.", "known_error": "These weren't themselves checked against measurements. In 356 oxide cells both constants were a median 2% above those of a method in VASP, whose static constant erred by about 25% against measured oxides. That one was 1.6 to 1.8 times too high for five of nine films with much La or Zr, and only 0.4 to 0.6 of the four highest measured constants, those of Nb₂O₅, SrTa₂O₆, LaLuO₃ and a bismuth borate.", "electronic_dielectric_constant": 4.11, "static_dielectric_constant": 20.7, "mean_born_charges_e": {"Ba": 2.86, "Ge": 4.02, "O": -2.38, "Ta": 5.97, "Ti": 4.72}}, "run_times": ["r²SCAN+rVV10 relaxation, perturbation theory with a field and Allen–Feldman sums in our DFT code (98 atoms): 514 s on 16 vCPUs (AMD EPYC)."]}